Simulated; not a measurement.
{"formula": "VCrP2", "space_group": "Pmc2_1", "property": "relaxed structure and formation energy", "method": {"name": "r²SCAN", "program": "dft", "known_error": "On magnetic metals in our tests, it missed measured formation enthalpies by 0.08 eV per atom and volumes by 2% on average. Its competing phases and elements may have used any of our builds. Put on one zero, their energies agreed within 0.13 meV per atom in nine of ten, but about one magnetic run in fifty ended in another state."}, "notes": ["A learned potential took the relaxation's first steps, and DFT finished it. No distortion of lower symmetry was looked for, except any that an order of spins or orbitals brings, so the crystal may be unstable against one.", "The hull is built from a list of measured and predicted phases of these elements, in the same method. Most of those were relaxed by a learned potential and then loosely by DFT, which in a few left the potential's cell as it was.", "In our tests the cohesive energies of 22 transition metals missed by 0.4 eV per atom on average, and a compound carries its elements' errors in proportion.", "A label such as P1 counts that element's sites, in the structure's order.", "The formation energy is relative to bcc V, antiferromagnetic bcc Cr and black P (measured enthalpies usually start from red P or else from white P, which lies higher).", "Our list of phases has no other structure of this formula, so none was compared.", "r²SCAN puts the magnetic metals Cr, Fe and Co too low in energy beside many of their compounds, so one that has been made can seem unstable, most of all where that element is among its competing phases. In our tests, the formation energies of CoSb, Co₂P, Zr₂Co, HfCo₂, FeGe, FeSi and Cr₃Si lay about 0.1 to 0.2 eV per atom above measured ones, but those of Pt's alloys with Cr or Fe (CrPt₃, FePt, FePt₃ and Fe₃Pt) lay about as far below.", "r²SCAN can give a metal moments that are too large, or that the real one lacks, and can choose the wrong order."], "caution": "Some of these results are doubtful; see the notes after them.", "structure": {"cell": {"a": 3.38, "b": 6.012, "c": 5.564}, "sites": [["V", "2a", 0, 0.0485, 0], ["Cr", "2b", 0.5, 0.4646, 0.0132], ["P", "2a", 0, 0.328, 0.3005], ["P", "2b", 0.5, 0.1721, 0.7179]], "relaxed_in": "r²SCAN", "before_relaxation": {"source": "a calculated one from the Materials Project", "space_group": "Pmc2_1", "cell": {"a": 3.141, "b": 6.092, "c": 5.417}, "sites": [["V", "2a", 0, 0.053, 0], ["Cr", "2b", 0.5, 0.443, 0.0125], ["P", "2a", 0, 0.3213, 0.3149], ["P", "2b", 0.5, 0.1877, 0.6955]]}}, "values": {"formation_energy_eV_per_atom": -0.739, "energy_above_hull_meV_per_atom": 5, "cohesive_energy_eV_per_atom": 4.47, "band_gap_eV": 0.0, "states_at_fermi_level_per_eV_per_atom": 0.07, "unenhanced_sommerfeld_coefficient_mJ_per_K2_per_mol_of_atoms": 0.16, "density_g_per_cm3": 4.84, "volume_Å3_per_atom": 14.13, "magnetic_order": "antiferromagnetic", "kind_of_order_is_decided_in_this_method": true, "net_moment_μB_per_formula_unit": 0.0, "dimensions_of_bonding": 3, "is_polar": true, "nearest_neighbours_Å": {"V–P": 2.37, "Cr–P": 2.41}, "neighbours": {"V": "6 P at 2.37 to 2.52 Å, 2 V at 2.84 Å and 2 Cr at 3.02 Å [VP₆ octahedron, angles 75 to 104°]", "Cr": "6 P (3 at 2.41, 1 at 2.46 and 2 at 2.47 Å), 2 Cr at 2.81 Å and 2 V at 3.02 Å [CrP₆ octahedron, angles 77 to 101°]", "P1": "2 V at 2.37 and 2.52 Å and 4 Cr (2 at 2.41 and 2 at 2.47 Å)", "P2": "2 Cr at 2.41 and 2.46 Å and 4 V (2 at 2.42 and 2 at 2.47 Å)"}, "lowest_mixture_of_other_formulas": [{"formula": "CrP", "space_group": "Pnma", "share_of_atoms": 0.5, "formation_energy_eV_per_atom": -0.571, "structure_is_from": "the Materials Project"}, {"formula": "VP", "space_group": "P6_3/mmc", "share_of_atoms": 0.5, "formation_energy_eV_per_atom": -0.918, "structure_is_from": "the Materials Project"}], "energy_above_that_mixture_meV_per_atom": 5}, "notes_on_the_results": {"notes": ["The states at the Fermi level are averaged over about 0.1 eV. Its bands overlap so little that this average may be what gives it most of them, so they and the Sommerfeld coefficient are only rough.", "Through its 6 P, V shares faces with 2 V, edges with 2 V and 4 Cr, and corners with 4 V (V–P–V 129°) and 8 Cr. Through its 6 P, Cr shares faces with 2 Cr, edges with 4 V and 2 Cr, and corners with 8 V and 4 Cr (Cr–P–Cr 129°).", "It has no gap, as the valence and conduction bands overlap, by at least 0.18 eV.", "Its bands, in r²SCAN, touch or overlap only slightly, and that functional can close a real gap."]}, "run_times": {"relaxation_and_ground_state": ["r²SCAN single point, 3 runs (8 atoms, spin-polarised): from 26 s (90 k-points) to 4.1 min (450 k-points, light settings) on 4 vCPUs (AMD EPYC), summing to 8.4 min.", "r²SCAN relaxation, 5 runs (spin-polarised): from 14 s (8 atoms, 360 k-points, 7 steps) to 29 s (16 atoms, 180 k-points, 8 steps) on 16 vCPUs (AMD EPYC), summing to 1.7 min.", "r²SCAN single point, 13 runs (8 atoms, light settings): from 11 s (450 k-points) to 25 s (450 k-points, spin-polarised) on 4 vCPUs (AMD EPYC), summing to 4.4 min.", "r²SCAN single point, 31 runs (spin-polarised): from 9 s (8 atoms, 400 k-points, light settings) to 33 s (16 atoms, 240 k-points, light settings) on 16 vCPUs (AMD EPYC), summing to 8.3 min.", "r²SCAN single point with band energies, 3 runs (16 atoms, 396 k-points, spin-polarised): from 24 s (bands at 17 k-points) to 47 s (bands at 204 k-points) on 16 vCPUs (AMD EPYC), summing to 1.7 min.", "Together these used 4.0 vCPU-hours."]}}